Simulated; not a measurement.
{"series": "SiCl2CH3* → SiClCH3* + Cl*, on the clean faces of conductors", "what_changes": "the face", "about": "These values are gathered from the members' own records, and the series may have further members that aren't given here. A pair of members is compared in the methods that have both. The methods disagree on it if two put it in opposite orders, each by more than any stated margin, and it's otherwise too close to tell if one is within that margin. Signs are counted likewise. A percentage is null where the mean size is within the margin. Agreement between methods doesn't show that they're right.", "quantities": [{"quantity": "the reaction's energy, in eV", "methods_and_checks": ["Plane-wave PAW DFT. rev-vdW-DF2 made the structures and vibrations, from starts that learned potentials proposed, and r²SCAN+rVV10, optB88-vdW and RPBE are single points on those structures. optB88-vdW is close kin to rev-vdW-DF2, so their agreement shows little, and RPBE has no dispersion, so it binds large fragments too weakly. A star marks what is adsorbed. Each fragment is alone in its cell on a clean face, where a film that grows is crowded and rough. Energies are electronic, with no zero-point energy unless they say so. Against 9 binding energies of H, O and small molecules on Ru, Rh and Ir, derived from measurements, the mean absolute error was 0.33 eV (29% of the mean size) in rev-vdW-DF2, 0.49 (43%) in r²SCAN+rVV10, 0.33 (29%) in optB88-vdW and 0.29 (25%) in RPBE. In rev-vdW-DF2, all of them were too strong. RPBE's error is mostly that of NH₃ and two alkanes, which it binds too weakly or not at all. In rev-vdW-DF2, 7 differences between them of over 0.2 eV (0.61 on average) were 25% off, and 100% had the right sign. So rev-vdW-DF2 missed our pass mark (0.2 eV and 25%, with differences under 50% off and 85% right in sign). Trends between faces are barely tested. No measured case had a halogen, a precursor or a large ligand, or was on Mo or a compound."], "members": [{"member": "C49-TiSi₂(021)", "rev-vdW-DF2": -0.51, "r²SCAN+rVV10": -0.57, "optB88-vdW": -0.41, "RPBE": -0.38}, {"member": "C54-TiSi₂(111)", "rev-vdW-DF2": 0.04, "r²SCAN+rVV10": 0.0, "optB88-vdW": 0.1, "RPBE": 0.01}, {"member": "C54-TiSi₂(131)", "r²SCAN+rVV10": -0.41, "optB88-vdW": -0.41, "RPBE": -0.47}, {"member": "Co(0001)", "rev-vdW-DF2": -0.52, "r²SCAN+rVV10": -0.57, "optB88-vdW": -0.46, "RPBE": -0.42}, {"member": "CoSi(100)", "rev-vdW-DF2": 0.03, "r²SCAN+rVV10": -0.12, "optB88-vdW": 0.17, "RPBE": 0.17}, {"member": "CoSi₂(110)", "rev-vdW-DF2": 0.01, "r²SCAN+rVV10": -0.07, "optB88-vdW": 0.02, "RPBE": 0.03}, {"member": "CoSi₂(111)", "rev-vdW-DF2": 0.02, "r²SCAN+rVV10": -0.16, "optB88-vdW": 0.09, "RPBE": 0.02}, {"member": "CsCl-type RuSi(110)", "rev-vdW-DF2": 0.47, "r²SCAN+rVV10": 0.57, "optB88-vdW": 0.54, "RPBE": 0.51}, {"member": "Cu(111)", "rev-vdW-DF2": 0.04, "r²SCAN+rVV10": -0.11, "optB88-vdW": 0.09, "RPBE": 0.13}, {"member": "HfSi(210)", "rev-vdW-DF2": -0.22, "r²SCAN+rVV10": -0.25, "optB88-vdW": -0.23, "RPBE": -0.36}, {"member": "Ir(111)", "rev-vdW-DF2": -0.45, "r²SCAN+rVV10": -0.58, "optB88-vdW": -0.29}, {"member": "IrSi(011)", "rev-vdW-DF2": -0.57, "r²SCAN+rVV10": -0.64, "optB88-vdW": -0.55, "RPBE": -0.64}, {"member": "MnP-type RhSi(011)", "rev-vdW-DF2": -0.63, "r²SCAN+rVV10": -0.68, "optB88-vdW": -0.65, "RPBE": -0.66}, {"member": "Mo(110)", "rev-vdW-DF2": -0.5, "r²SCAN+rVV10": -0.59, "optB88-vdW": -0.45, "RPBE": -0.45}, {"member": "Mo₃Si(110)", "rev-vdW-DF2": 0.02, "r²SCAN+rVV10": 0.0, "optB88-vdW": 0.07, "RPBE": 0.08}, {"member": "Mo₅Si₃(110)", "rev-vdW-DF2": -0.75, "r²SCAN+rVV10": -0.79, "optB88-vdW": -0.75, "RPBE": -0.75}, {"member": "NbSi₂(10-12)", "rev-vdW-DF2": -0.39, "r²SCAN+rVV10": -0.46, "optB88-vdW": -0.3, "RPBE": -0.38}, {"member": "Ni(111)", "rev-vdW-DF2": -0.56, "r²SCAN+rVV10": -0.63, "optB88-vdW": -0.52, "RPBE": -0.45}, {"member": "NiSi(010)", "rev-vdW-DF2": -0.59, "r²SCAN+rVV10": -0.75, "optB88-vdW": -0.54, "RPBE": -0.56}, {"member": "NiSi(111)", "rev-vdW-DF2": -0.52, "r²SCAN+rVV10": -0.61, "optB88-vdW": -0.47, "RPBE": -0.49}, {"member": "NiSi₂(111)", "rev-vdW-DF2": 0.16, "optB88-vdW": 0.19, "RPBE": 0.14}, {"member": "PtSi(011)", "rev-vdW-DF2": -0.22, "r²SCAN+rVV10": -0.22, "optB88-vdW": -0.17, "RPBE": -0.05}, {"member": "Ru(0001)", "rev-vdW-DF2": -0.8, "r²SCAN+rVV10": -0.87, "optB88-vdW": -0.72, "RPBE": -0.71}, {"member": "TaSi₂(10-12)", "rev-vdW-DF2": -0.3, "r²SCAN+rVV10": -0.41, "optB88-vdW": -0.25, "RPBE": -0.24}, {"member": "TiSi(210)", "rev-vdW-DF2": 0.02, "r²SCAN+rVV10": 0.02, "optB88-vdW": -0.01, "RPBE": -0.11}, {"member": "Ti₅Si₃(0001)", "note": "SiCl2CH3* has no spin in r²SCAN+rVV10, which would make the slab a stronger magnet. Its energy includes rev-vdW-DF2's change with spin less the clean slab's, of -0.01 eV. SiCl2CH3* had the program's warning on its electronic state: unconfirmed state. SiClCH3* has no spin in r²SCAN+rVV10, which would make the slab a stronger magnet. Its energy includes rev-vdW-DF2's change with spin less the clean slab's, of -0.01 eV. SiClCH3* had the program's warning on its electronic state: unconfirmed state. Cl* has no spin in r²SCAN+rVV10, which would make the slab a stronger magnet. Its energy includes rev-vdW-DF2's change with spin less the clean slab's, of -0.03 eV. Cl* had the program's warning on its electronic state: unconfirmed state.", "rev-vdW-DF2": -1.19, "r²SCAN+rVV10": -1.18, "optB88-vdW": -1.18, "RPBE": -1.0}, {"member": "W(110)", "rev-vdW-DF2": -0.43, "r²SCAN+rVV10": -0.59, "optB88-vdW": -0.34, "RPBE": -0.39}, {"member": "ZrSi₂(021)", "rev-vdW-DF2": -0.56, "r²SCAN+rVV10": -0.61, "optB88-vdW": -0.47, "RPBE": -0.51}, {"member": "hexagonal MoSi₂(10-11)", "rev-vdW-DF2": -0.72, "r²SCAN+rVV10": -0.78, "optB88-vdW": -0.67, "RPBE": -0.32}, {"member": "tetragonal MoSi₂(110)", "rev-vdW-DF2": -0.19, "r²SCAN+rVV10": -0.35, "RPBE": -0.33}, {"member": "tetragonal MoSi₂(112)", "rev-vdW-DF2": -0.29, "r²SCAN+rVV10": -0.33, "optB88-vdW": -0.22, "RPBE": -0.1}, {"member": "tetragonal WSi₂(112)", "rev-vdW-DF2": -0.36, "r²SCAN+rVV10": -0.44, "optB88-vdW": -0.28, "RPBE": -0.17}, {"member": "δ-Ni₂Si(100)", "rev-vdW-DF2": -0.08, "r²SCAN+rVV10": -0.08, "optB88-vdW": -0.07, "RPBE": -0.06}]}, {"quantity": "the barrier, as the rise from the reactants to the highest of them, the top and the products, in eV", "methods_and_checks": ["Plane-wave PAW DFT. rev-vdW-DF2 made the structures and vibrations, from starts that learned potentials proposed, and r²SCAN+rVV10, optB88-vdW and RPBE are single points on those structures. optB88-vdW is close kin to rev-vdW-DF2, so their agreement shows little, and RPBE has no dispersion, so it binds large fragments too weakly. A star marks what is adsorbed. Each fragment is alone in its cell on a clean face, where a film that grows is crowded and rough. Energies are electronic, with no zero-point energy unless they say so. Against 15 barriers of small molecules on Ru, Rh, Ir and NiAl, derived from measurements (three are those of functionals that match molecular beams, one of them RPBE), the mean absolute error was 0.41 eV (46% of the mean size) in rev-vdW-DF2, 0.50 (55%) in r²SCAN+rVV10, 0.35 (39%) in optB88-vdW and 0.16 (18%) in RPBE. On average rev-vdW-DF2 put the 7 from the gas 0.56 eV (77%) too low, the 5 splittings on the surface 0.29 eV (31%) too low and the 3 recombinations 0.28 eV (22%) too high. In rev-vdW-DF2, 29 differences between them of over 0.2 eV (0.87 on average) were 58% off, and 86% had the right sign. So rev-vdW-DF2 missed our pass mark (0.2 eV and 25%, with differences under 50% off and 85% right in sign). RPBE met it. Trends between faces are barely tested. No measured case had a halogen, a precursor or a large ligand, or was on Mo or a silicide."], "members": [{"member": "C49-TiSi₂(021)", "note": "The saddle's mode hardly changes the reacting Si–Cl distance, so it's mainly another motion, such as a turn, a slide or an approach to the slab.", "rev-vdW-DF2": 0.48, "r²SCAN+rVV10": 0.66, "optB88-vdW": 0.53, "RPBE": 0.55}, {"member": "C54-TiSi₂(111)", "rev-vdW-DF2": 0.14, "r²SCAN+rVV10": 0.16, "optB88-vdW": 0.16, "RPBE": 0.06}, {"member": "C54-TiSi₂(131)", "rev-vdW-DF2": 0.05, "r²SCAN+rVV10": 0.09, "optB88-vdW": 0.04, "RPBE": 0.07}, {"member": "Co(0001)", "rev-vdW-DF2": 0.04, "r²SCAN+rVV10": 0.0, "optB88-vdW": 0.06, "RPBE": 0.08}, {"member": "CoSi(100)", "rev-vdW-DF2": 0.14, "r²SCAN+rVV10": 0.1, "optB88-vdW": 0.17, "RPBE": 0.17}, {"member": "CoSi₂(110)", "note": "The Si–Cl distance is already 2.93 Å in the minimum before this saddle, which is past what counts as a bond.", "r²SCAN+rVV10": 0.18, "optB88-vdW": 0.21, "RPBE": 0.23}, {"member": "CoSi₂(111)", "rev-vdW-DF2": 0.22, "r²SCAN+rVV10": 0.17, "optB88-vdW": 0.26, "RPBE": 0.24}, {"member": "CsCl-type RuSi(110)", "rev-vdW-DF2": 0.69, "r²SCAN+rVV10": 0.78, "optB88-vdW": 0.73, "RPBE": 0.78}, {"member": "Cu(111)", "rev-vdW-DF2": 0.25, "r²SCAN+rVV10": 0.21, "optB88-vdW": 0.29}, {"member": "HfSi(210)", "rev-vdW-DF2": 0.09, "r²SCAN+rVV10": 0.13, "optB88-vdW": 0.08, "RPBE": 0.08}, {"member": "Ir(111)", "rev-vdW-DF2": 0.28, "r²SCAN+rVV10": 0.25, "RPBE": 0.47}, {"member": "IrSi(011)", "rev-vdW-DF2": 0.02, "r²SCAN+rVV10": 0.03, "optB88-vdW": 0.0, "RPBE": 0.05}, {"member": "MnP-type RhSi(011)", "note": "In DFT a rough band between a minimum of the reactants and one of the products showed no saddle above both, so the top is the highest minimum on it. ", "rev-vdW-DF2": 0.0, "r²SCAN+rVV10": 0.0, "optB88-vdW": 0.0, "RPBE": 0.0}, {"member": "Mo(110)", "note": "Further bonds part past its top.", "rev-vdW-DF2": 0.0, "r²SCAN+rVV10": 0.02, "optB88-vdW": 0.0, "RPBE": 0.07}, {"member": "Mo₃Si(110)", "rev-vdW-DF2": 0.24, "r²SCAN+rVV10": 0.31, "optB88-vdW": 0.29, "RPBE": 0.39}, {"member": "Mo₅Si₃(110)", "rev-vdW-DF2": 0.27, "r²SCAN+rVV10": 0.3, "optB88-vdW": 0.27, "RPBE": 0.16}, {"member": "NbSi₂(10-12)", "rev-vdW-DF2": 0.15, "r²SCAN+rVV10": 0.3, "optB88-vdW": 0.26, "RPBE": 0.32}, {"member": "Ni(111)", "rev-vdW-DF2": 0.01, "r²SCAN+rVV10": 0.12, "optB88-vdW": 0.02, "RPBE": 0.11}, {"member": "NiSi(010)", "rev-vdW-DF2": 0.34, "r²SCAN+rVV10": 0.38, "RPBE": 0.39}, {"member": "NiSi(111)", "rev-vdW-DF2": 0.25, "r²SCAN+rVV10": 0.23, "optB88-vdW": 0.31, "RPBE": 0.4}, {"member": "NiSi₂(111)", "rev-vdW-DF2": 0.86, "r²SCAN+rVV10": 1.01, "optB88-vdW": 0.94, "RPBE": 1.05}, {"member": "PtSi(011)", "rev-vdW-DF2": 0.41, "r²SCAN+rVV10": 0.5, "optB88-vdW": 0.46, "RPBE": 0.73}, {"member": "Ru(0001)", "rev-vdW-DF2": 0.11, "r²SCAN+rVV10": 0.09, "optB88-vdW": 0.14, "RPBE": 0.14}, {"member": "ScSi(010)", "note": "In DFT a rough band between a minimum of the reactants and one of the products showed no saddle above both, so the top is the highest minimum on it. Further bonds part past its top.", "rev-vdW-DF2": 0.0, "r²SCAN+rVV10": 0.0, "optB88-vdW": 0.0, "RPBE": 0.0}, {"member": "TaSi₂(10-12)", "rev-vdW-DF2": 0.16, "r²SCAN+rVV10": 0.19, "optB88-vdW": 0.24, "RPBE": 0.33}, {"member": "TiSi(210)", "rev-vdW-DF2": 0.12, "r²SCAN+rVV10": 0.17, "optB88-vdW": 0.11, "RPBE": 0.12}, {"member": "Ti₅Si₃(0001)", "note": "In DFT a rough band between a minimum of the reactants and one of the products showed no saddle above both, so the top is the highest minimum on it. SiCl2CH3* has no spin in r²SCAN+rVV10, which would make the slab a stronger magnet. Its energy includes rev-vdW-DF2's change with spin less the clean slab's, of -0.01 eV. SiCl2CH3* had the program's warning on its electronic state: unconfirmed state. SiClCH3* has no spin in r²SCAN+rVV10, which would make the slab a stronger magnet. Its energy includes rev-vdW-DF2's change with spin less the clean slab's, of -0.01 eV. SiClCH3* had the program's warning on its electronic state: unconfirmed state. Cl* has no spin in r²SCAN+rVV10, which would make the slab a stronger magnet. Its energy includes rev-vdW-DF2's change with spin less the clean slab's, of -0.03 eV. Cl* had the program's warning on its electronic state: unconfirmed state. The top has no spin in r²SCAN+rVV10, which would make the slab a stronger magnet. Its energy includes rev-vdW-DF2's change with spin less the clean slab's, of -0.02 eV. The top had the program's warning on its electronic state: unconfirmed state.", "rev-vdW-DF2": 0.64, "r²SCAN+rVV10": 0.75, "optB88-vdW": 0.56, "RPBE": 0.48}, {"member": "W(110)", "note": "Further bonds part past its top.", "rev-vdW-DF2": 0.05, "r²SCAN+rVV10": 0.08, "optB88-vdW": 0.07, "RPBE": 0.14}, {"member": "ZrSi₂(021)", "rev-vdW-DF2": 0.4, "r²SCAN+rVV10": 0.58, "optB88-vdW": 0.47, "RPBE": 0.59}, {"member": "hexagonal MoSi₂(10-11)", "rev-vdW-DF2": 0.16, "r²SCAN+rVV10": 0.27, "optB88-vdW": 0.24, "RPBE": 0.51}, {"member": "tetragonal MoSi₂(110)", "rev-vdW-DF2": 0.1, "r²SCAN+rVV10": 0.06, "optB88-vdW": 0.05, "RPBE": 0.0}, {"member": "tetragonal MoSi₂(112)", "note": "On the lowest proposed path DFT found no saddle, and its start relaxed straight to the products. ", "r²SCAN+rVV10": 0.42, "optB88-vdW": 0.48, "RPBE": 0.76}, {"member": "tetragonal WSi₂(112)", "note": "On the lowest proposed path DFT found no saddle, and its start relaxed straight to the products.", "r²SCAN+rVV10": 0.21, "optB88-vdW": 0.34, "RPBE": 0.58}, {"member": "δ-Ni₂Si(100)", "rev-vdW-DF2": 0.23, "r²SCAN+rVV10": 0.24, "optB88-vdW": 0.25, "RPBE": 0.24}]}]}